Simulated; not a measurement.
{"formula": "CaIn", "space_group": "Pm-3m", "property": "plasma frequency and Fermi velocity", "method": {"name": "r²SCAN", "program": "The DFT code and BoltzTraP2 26.3.1", "known_error": "In our tests on 28 metals, its plasma frequencies missed the measured ones by 13% in the median and were mostly too high, most of all in the magnets Fe and FeSn, at 1.7 and 2.6 times the measured."}, "notes": ["BoltzTraP2 interpolated the bands from 330 irreducible k-points. The sums over the Fermi surface are at 300 K, without spin–orbit coupling. The plasma frequency is Drude's, unscreened. All electrons are taken to have one mean free path λ, which isn't calculated. Correlations that make electrons heavier are left out.", "The remaining notes are on the crystal's structure and ground state.", "A real form can lie above another if it is made at high pressure or temperature. DFT can also misrank two forms, as r²SCAN puts rutile above anatase, and hcp Co above bcc."], "caution": "The crystal's structure or ground state is in some doubt; see the notes after the results.", "values": {"plasma_frequency_eV": 6.5, "rms_fermi_velocity_1e5_m_per_s": 10.4, "resistivity_times_mean_free_path_1e-16_ohm_m2": 12.3}, "structure": {"cell": {"a": 3.839}, "sites": [["Ca", "1a", 0, 0, 0], ["In", "1b", 0.5, 0.5, 0.5]], "relaxed_in": "r²SCAN", "starting_structure": "a calculated one from the Materials Project"}, "ground_state": {"method": "r²SCAN", "program": "dft", "energy_above_hull_meV_per_atom": 7, "magnetic_order": "none"}, "notes_on_the_results": {"notes": ["The remaining notes are on the crystal's structure and ground state.", "The crystal lies 7 meV per atom above another structure of this formula, one from the Materials Project in space group I4/mmm."]}, "run_times": {"this_property": ["r²SCAN single point with band energies, 5 runs (2 atoms, 686 k-points): from 5 s (bands at 60 k-points) to 8 s (bands at 330 k-points) on 4 vCPUs (AMD EPYC), summing to 34 s.", "BoltzTraP2, band interpolation and Boltzmann transport, 3 runs (2 atoms, 3 bands): from 7 s (60 irreducible k-points) to 11 s (330 irreducible k-points) on 4 vCPUs (AMD EPYC), summing to 25 s.", "Together these used 3.9 vCPU-minutes."]}}